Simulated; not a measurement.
{"property": "capture of carriers at a defect's level", "host": "wurtzite GaN", "formula": "GaN", "space_group": "P6_3mc", "defect": "an interstitial Ni", "symbol": "Ni_i", "level": "(+2/+1)", "series": ["Capture at the levels of Ni_i in wurtzite GaN", "Capture at the (+2/+1) level of Ni_i in wurtzite GaN, alone and with a neighbouring defect", "Capture at the (+2/+1) level of interstitials in wurtzite GaN", "Capture at the (+2/+1) level of interstitial Ni, in several hosts"], "method": "Every value is calculated by DFT, and not measured, in our plane-wave PAW DFT code. Each is under its method's name: the screened hybrid HSE06; DD-r²SCAN, which is r²SCAN with a share of 1/ε∞ = 0.184 of unscreened exact exchange; the middle-range hybrid HISS; or plain r²SCAN, whose gap is too narrow. The cell has 156 sites, on r²SCAN's lattice, with one mean-value k-point and smooth cutoffs centred on 480 eV (HSE06 and HISS) and 510 eV (DD-r²SCAN and r²SCAN). Each charge's start came from a search of many sites, shapes and spins in r²SCAN and HSE06. HSE06 relaxed those starts. To find two states that a downhill path joins, one charge's structure is then given the other charge and relaxed. Each method relaxed both states at those spins, and followed each along the line through the minima, with closed shells kept unpolarised. Lower electronic states were searched for at both minima's structures, and not at the other points. The points take a looser SCF tolerance than the default, which moved a test's energy by under 0.2 meV. Where the carrier leaves its orbital on the defect, the difference of the two curves is extended as a straight line. Levels have Kumagai and Oba's correction (Phys. Rev. B 89, 195205), and count from that method's own band edges. The ions beyond the cell are added, as a second vibration that a point charge displaces, to the relaxation energies, Huang–Rhys factors, light, barriers and cross-sections. Cross-sections follow Alkauskas, Yan and Van de Walle (Phys. Rev. B 90, 075202), on each method's anharmonic curves. All take HSE06's electron–phonon coupling with the bands within 26 meV of the edge, uncorrected for the cell's charge, and a point charge's Sommerfeld factor at HSE06's harmonic mean mass. That analysis is by our own code. There is no spin–orbit coupling, dispersion term, vibrational entropy or narrowing of the gap by vibrations.", "lab_check": {"result": "This kind missed most of the marks that were set before it was compared with measurements. Only its levels passed. The figures are HSE06's, mostly for Si, Ge and GaN, and no gate oxide or silicon nitride was checked.", "levels": "Passed in HSE06 and DD-r²SCAN, and missed in the other two. 55 of 57 were found, and missed by 0.13 eV on average (10% of the gap), and by up to 0.67. DD-r²SCAN's missed by 0.13, HISS's by 0.18 and r²SCAN's by 0.28. Differences within a host missed by 0.14 eV, which is 90% of their mean size, though those over 0.2 eV had the right sign in 93% of pairs. The only three in oxides (Ga₂O₃ and ZnO) were all about 0.4 eV too shallow (34 to 71% of their depth). HSE06's gaps of GaN and AlN are 8% too narrow, and the other hybrids' 5 to 16% too wide. Oxides' gaps may be further off.", "relaxation_energies": "Missed. 20 were too large by 0.17 eV on average (53% of the measured mean), as an offset and not a factor, and the other hybrids' were larger still. In GaN about 0.07 eV of that comes from how the measured ones are defined. Changes within a host were good to 28%, and those over 0.1 eV had the right sign in 96% of pairs. Ten phonon energies were 37% too low, largely as they leave out the ions beyond the cell.", "light": "Missed. All 16 energies were too low, by 0.45 eV on average (17%; DD-r²SCAN's missed by 12% and HISS's by 11%) and by up to 1.3 in ZnO, though changes over 0.2 eV within a host all had the right sign. Ten widths in GaN were within 11% on average, but their order was unreliable.", "cross_sections": "Missed badly. 30 of 44 got a value. The 16 that release under three times their relaxation energy were off by a median factor of 10, and by up to 10⁵. The other 14 were off by a median factor of about 6,000, and by up to 10¹⁰ or more, nearly all too low, as were all 7 at attractive centres.", "barriers": "Missed. The cross-sections' own had a value for only 11, which missed by 0.02 eV on average, or as much as their size. Of the 16 classical barriers on the curves, 8 were under 0.1 eV, and the rest were 0.12 to 2.3 eV. So a high barrier or a small cross-section here doesn't show that the real capture is slow."}, "known_error": "A random sample, of 69 levels of 25 defects, was repeated in HSE06 in a cell about twice as large, at one k-point. In gaps over 2 eV the levels moved by 0.3% of the gap on average, the relaxation energies by 1.5% of their mean and the barriers by 5% of theirs. In narrower gaps those were 1.3%, 7% and 27%, the last mostly in a few cases. Cross-sections typically moved under twofold, but at worst by over 10⁵ (in Ge). By the later, fuller set of those repeats, about one in nine distances between the minima, and one in seven Huang–Rhys factors, moved by 10% or more. Searching 26 crossings in all coordinates changed their barriers by about 20% of their mean, and lowered 5 by over 0.1 eV. In a small cell, VASP's HSE06 repeated 172 sums of the two relaxation energies to 0.3% of their mean in the wider gaps, and to 0.5% in the narrower. In one more it ended in another electronic state, and was 55% higher. A barrier that rests on an extended curve is rough. Searching 47 defects again, with three times the random moves, found a state that was over 0.1 eV lower at 5 of their 154 stable charges (3%), all in oxides.", "definitions": "Q is the mass-weighted distance along the straight line from the higher charge's minimum (x = 0) to the lower's (x = 1). A charge's relaxation energy is its energy at the other's structure above its own minimum. Its phonon energy is from the cell's curvature along Q about that minimum, and its Huang–Rhys factor counts the phonons in its relaxation. A barrier on the curves is the least classical energy at which the two states meet, with the carrier at its band's edge. Tunnelling or a crossing off the line can make a real activation energy far lower, and a repulsive centre's field adds to it. Marcus's is (released − λ)²/4λ, for the mean relaxation energy λ, where the two are within twofold. A capture is inverted if it releases more than the final charge's relaxation energy. Light's energies are vertical ones, between the level and that band's edge. They're given where they lie in the gap and both charges keep the carrier on the defect, and don't show that it glows. A width is at half height, for a Gaussian. It takes one vibration along the line for all those in the cell, and so is narrower than they would give wherever soft and stiff ones both take part. A cross-section is for direct capture by many phonons alone, into one final structure, and is the coefficient over √(3kT/m), with the density-of-states mass. It leaves out capture through excited or hydrogen-like states, other vibrations, Auger capture and light, so a real one can be far larger. The carrier is taken to be in its band, though many oxides trap holes by themselves. A host's atom between the sites, with an empty site beside it, has sometimes just swung aside by about 1 Å, with its bonds whole. A small v is a vacancy.", "notes_with_values_in_HSE06_unless_they_name_another_method": ["Some of these results are doubtful; see the notes after them."], "band_gap_eV": {"HSE06": 3.21, "DD-r²SCAN": 3.69, "HISS": 4.06, "r²SCAN": 2.36}, "level_above_valence_band_eV": {"HSE06": 1.28, "DD-r²SCAN": 1.7, "HISS": 1.51, "r²SCAN": 0.74}, "distance_between_the_minima_u½Å": {"HSE06": 4.78, "DD-r²SCAN": 5.64, "HISS": 4.48, "r²SCAN": 6.78}, "longest_move_of_an_atom_Å": {"HSE06": 0.49, "DD-r²SCAN": 0.6, "HISS": 0.47, "r²SCAN": 0.74}, "part_of_each_relaxation_energy_from_ions_beyond_the_cell_eV": 0.14, "states": [{"charge": 2, "net_spin_μB": 2, "structure_in_HSE06": "One Ni lies between the sites, with 6 N at 2.08 to 2.32 Å and 6 Ga at 2.29 to 2.63 Å. Only an atom's twelve nearest neighbours are counted, and others may be as near as the last.", "relaxation_energy_eV": {"HSE06": 0.99, "DD-r²SCAN": 1.19, "HISS": 1.04, "r²SCAN": 1.01}, "phonon_energy_meV": {"HSE06": 22, "DD-r²SCAN": 21, "HISS": 23, "r²SCAN": 20}, "Huang_Rhys_factor": {"HSE06": 41.0, "DD-r²SCAN": 50.0, "HISS": 41.0, "r²SCAN": 46.0}}, {"charge": 1, "net_spin_μB": 1, "structure_in_HSE06": "One Ni lies between the sites, with 3 N at 1.97 to 1.99 Å and 6 Ga at 2.32 to 2.42 Å.", "relaxation_energy_eV": {"HSE06": 0.87, "DD-r²SCAN": 0.89, "HISS": 0.91, "r²SCAN": 0.92}, "phonon_energy_meV": {"HSE06": 18, "DD-r²SCAN": 18, "HISS": 20, "r²SCAN": 18}, "Huang_Rhys_factor": {"HSE06": 41.0, "DD-r²SCAN": 43.0, "HISS": 40.0, "r²SCAN": 45.0}}], "electron_capture": {"reaction": "Ni_i(+2) + e⁻ → Ni_i(+1)", "centre": "attractive", "energy_released_eV": {"HSE06": 1.93, "DD-r²SCAN": 1.99, "HISS": 2.55, "r²SCAN": 1.62}, "barrier_rests_on_an_extended_curve_in": "HISS", "Marcus's_barrier_eV": {"HSE06": 0.27, "DD-r²SCAN": 0.22, "HISS": 0.63, "r²SCAN": 0.11}, "emitted_light_eV": {"HSE06": 1.06, "DD-r²SCAN": 1.1, "HISS": 1.64, "r²SCAN": 0.7}, "its_width_at_0_K_eV": {"HSE06": 0.35, "DD-r²SCAN": 0.34, "r²SCAN": 0.31}, "absorbed_light_that_frees_the_carrier_eV": {"HSE06": 2.93, "DD-r²SCAN": 3.19, "HISS": 3.59}, "doubts_on_the_cross_section": "An attractive centre often captures much faster through its hydrogen-like states.", "direct_multiphonon_cross_section_at_300_K_cm²": {"HSE06": 3.8e-21, "DD-r²SCAN": 9.8e-22, "HISS": "under 1e-24"}, "in_HSE06": {"coupling_eV_per_u½Å": 0.0011, "coupling_taken_at": "Ni_i(+1)", "Sommerfeld_factor_at_300_K": 15.0, "coefficient_at_300_K_cm³_per_s": 1e-13, "cross_section_cm²": {"150 K": 1.5e-21, "450 K": 1.2e-20}, "its_activation_energy_near_300_K_eV": 0.06}}, "hole_capture": {"reaction": "Ni_i(+1) + h⁺ → Ni_i(+2)", "centre": "repulsive", "energy_released_eV": {"HSE06": 1.28, "DD-r²SCAN": 1.7, "HISS": 1.51, "r²SCAN": 0.74}, "barrier_on_the_curves_eV": {"HSE06": 0.03, "HISS": 0.08, "r²SCAN": 0.04}, "Marcus's_barrier_eV": {"HSE06": 0.03, "DD-r²SCAN": 0.1, "HISS": 0.07, "r²SCAN": 0.01}, "emitted_light_eV": {"HSE06": 0.28, "DD-r²SCAN": 0.51, "HISS": 0.47}, "its_width_at_0_K_eV": {"DD-r²SCAN": 0.36}, "absorbed_light_that_frees_the_carrier_eV": {"HSE06": 2.15, "DD-r²SCAN": 2.59, "HISS": 2.42, "r²SCAN": 1.67}, "doubts_on_the_cross_section": "The coupling is that of one of several orbitals of nearly the same energy, so the carrier's own may differ. With the coupling at Ni_i(+1) instead, HSE06 gives 1.5e-17 cm².", "direct_multiphonon_cross_section_at_300_K_cm²": {"HSE06": 1.6e-16, "DD-r²SCAN": 3e-17, "HISS": 3.7e-17}, "its_range_among_the_hybrids_in_decades": 0.7, "in_HSE06": {"coupling_eV_per_u½Å": 0.029, "coupling_taken_at": "Ni_i(+2)", "Sommerfeld_factor_at_300_K": 0.0056, "coefficient_at_300_K_cm³_per_s": 1.6e-09, "cross_section_cm²": {"150 K": 2.5e-17, "450 K": 3.6e-16}, "its_activation_energy_near_300_K_eV": 0.06}}, "agreement_between_methods": {"the_level_lies": {"in the gap's lower half": "HSE06, DD-r²SCAN, HISS and r²SCAN"}, "the_lower_barrier_on_the_curves_is": {"the hole's": "HSE06, DD-r²SCAN, HISS and r²SCAN"}, "the_electron's_capture_is": {"inverted": "HSE06, DD-r²SCAN, HISS and r²SCAN"}, "the_hole's_capture_is": {"inverted": "HSE06, DD-r²SCAN and HISS", "not inverted": "r²SCAN"}, "range_of_λ_among_the_hybrids_as_percent_of_its_mean": 11}, "atoms_in_HSE06": {"orbital_that_takes_the_carrier": "By Löwdin's projections at x = 0.4 and one k-point, which can make like atoms differ, it has 70% on Ni1 (mostly d) and 5% on N2 (mostly p), and 1% on the half of the atoms that is furthest from the defect.", "bonds_and_near_distances_that_change_most_Å_from_+2_to_+1": ["N6–Ni1 2.324 → 2.781", "N4–Ni1 2.316 → 2.770", "N5–Ni1 2.323 → 2.683", "Ga5–Ni1 2.623 → 2.324", "Ga4–Ni1 2.621 → 2.374", "Ga6–Ni1 2.628 → 2.382"], "columns": "atom | place at x = 0, in Å from the defect's middle | move to x = 1, in Å | moments at x = 0 and 1, in μB | Bader charges likewise", "nearest_atoms": ["Ni1 | 0.00 0.00 0.00 | -0.04 0.02 0.49 | 1.50 0.85 | 0.94 0.46", "N1 | 0.00 1.80 1.04 | 0.02 0.11 0.03 | 0.05 0.03 | -1.67 -1.65", "N2 | -1.56 -0.90 1.04 | -0.09 -0.07 0.03 | 0.05 0.03 | -1.67 -1.65", "N3 | 1.56 -0.90 1.04 | 0.05 -0.03 0.04 | 0.05 0.02 | -1.67 -1.67", "Ga1 | 1.78 -1.02 -1.00 | -0.14 0.08 0.04 | 0.00 0.00 | 1.65 1.66", "Ga2 | 0.00 2.06 -1.00 | 0.03 -0.13 0.02 | 0.00 0.00 | 1.65 1.65", "Ga3 | -1.78 -1.03 -1.00 | 0.13 0.05 0.02 | 0.00 0.00 | 1.65 1.65", "N4 | 0.00 -1.79 -1.46 | 0.00 -0.06 -0.08 | 0.06 0.00 | -1.65 -1.67", "N5 | -1.56 0.90 -1.46 | -0.03 0.02 -0.05 | 0.06 0.02 | -1.65 -1.67", "N6 | 1.56 0.90 -1.47 | 0.06 0.03 -0.08 | 0.06 0.00 | -1.65 -1.67", "Ga4 | 0.00 -1.92 1.78 | 0.00 -0.04 0.02 | 0.00 0.00 | 1.68 1.65", "Ga5 | -1.67 0.96 1.78 | -0.03 0.02 0.03 | 0.00 0.00 | 1.68 1.63", "Ga6 | 1.67 0.96 1.79 | 0.03 0.02 0.01 | 0.00 0.00 | 1.68 1.66"]}, "curves_in_HSE06": {"columns": "x | Q in u½Å | the cell's energy in eV above its own minimum, of Ni_i(+2) | of Ni_i(+1). Brackets mark a point that the curve leaves out, as one charge's electrons are changing their state there or before it, and a dash one that wasn't obtained.", "points": ["-1.18 | -5.62 | 2.614 | –", "-0.90 | -4.30 | 1.424 | (2.996)", "-0.63 | -2.99 | 0.633 | 2.104", "-0.35 | -1.69 | 0.183 | 1.384", "0.00 | 0.00 | 0.000 | 0.726", "0.20 | 0.96 | 0.046 | 0.465", "0.40 | 1.91 | 0.171 | 0.268", "0.60 | 2.87 | 0.353 | 0.125", "0.80 | 3.82 | 0.582 | 0.034", "1.00 | 4.78 | 0.851 | 0.000", "1.42 | 6.77 | 1.566 | 0.191", "1.72 | 8.22 | 2.272 | 0.631", "2.04 | 9.73 | (3.169) | 1.415", "2.37 | 11.31 | – | 2.599"]}, "host_crystal": {"primitive_cell_Å": ["3.1839 0.0000 0.0000", "-1.5920 2.7574 0.0000", "0.0000 0.0000 5.1846"], "supercell_matrix": [[3, -1, 1], [-2, -3, 2], [1, -2, -2]], "nearest_image_Å": 12.6, "means_over_directions_in_r²SCAN": {"optical_permittivity": 5.43, "static_permittivity": 9.95, "mean_longitudinal_optical_phonon_meV": 91}, "masses_of_one_band_and_valley_in_HSE06": {"electron": {"density_of_states": 0.2, "harmonic_mean": 0.2}, "hole": {"density_of_states": 1.4, "harmonic_mean": 0.51}}}, "notes_on_the_results": {"notes_with_values_in_HSE06_unless_they_name_another_method": ["In DD-r²SCAN and r²SCAN an atom moves by over 0.6 Å, so one straight vibration describes the change only roughly.", "In HISS the carrier changes its orbital on the defect between the minima. The curves keep to one orbital, so barriers beyond that change are less sure.", "In r²SCAN an atom ended over 0.25 Å from its start, so the values are for another structure than HSE06's."]}, "run_times": ["HSE06 relaxation and search for lower electronic states in our DFT code, 3 runs (157 atoms): 25 to 47 s each on one H100.", "HSE06 in our DFT code: both charges' relaxations, the points of both curves, and the searches for lower electronic states (157 atoms): 296 s on one H100.", "HSE06 relaxation of the perfect supercell, and band edges in the primitive cell, in our DFT code (156 atoms): 19 s on one H200.", "HSE06 electron–phonon couplings with the band edges in our DFT code (157 atoms): 185 s on one H100.", "DD-r²SCAN in our DFT code: both charges' relaxations, the points of both curves, and the searches for lower electronic states (157 atoms): 392 s on one H100.", "DD-r²SCAN relaxation of the perfect supercell, and band edges in the primitive cell, in our DFT code (156 atoms): 17 s on one H200.", "HISS in our DFT code: both charges' relaxations, the points of both curves, and the searches for lower electronic states (157 atoms): 308 s on one H100.", "HISS relaxation of the perfect supercell, and band edges in the primitive cell, in our DFT code (156 atoms): 28 s on one H200.", "r²SCAN in our DFT code: both charges' relaxations, the points of both curves, and the searches for lower electronic states (157 atoms): 781 s on 32 vCPUs (AMD EPYC).", "r²SCAN relaxation of the perfect supercell, and band edges in the primitive cell, in our DFT code (156 atoms): 12 s on one H200."]}